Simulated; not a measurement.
{"formula": "C12H12N4O3", "space_group": "P-1", "property": "band gap", "method": {"name": "HSE06, without phonons or spin–orbit coupling, but for the values that name the coupling", "program": "dft", "known_error": ""}, "notes": ["HSE06's band edges were sought on its k-mesh, at points where the ground state's bands lie at or near their edges, and where its own levels pointed to a narrower gap. So a place that symmetry doesn't fix is usually taken from those bands, and is only rough.", "Coordinates of k are in the reciprocal axes of the conventional cell."], "structure": {"cell": {"a": 7.827, "b": 8.112, "c": 9.012, "alpha": 95.66, "beta": 100.22, "gamma": 100.52}, "sites": [["C", "2i", 0.0087, 0.0096, 0.196], ["C", "2i", 0.0104, 0.7158, 0.7538], ["C", "2i", 0.0829, 0.292, 0.394], ["C", "2i", 0.0676, 0.5611, 0.8037], ["C", "2i", 0.1029, 0.0169, 0.3438], ["C", "2i", 0.341, 0.4846, 0.1279], ["C", "2i", 0.3864, 0.1875, 0.131], ["C", "2i", 0.385, 0.7114, 0.5865], ["C", "2i", 0.4214, 0.3562, 0.1981], ["C", "2i", 0.421, 0.8793, 0.6522], ["C", "2i", 0.465, 0.07, 0.2056], ["C", "2i", 0.4628, 0.5935, 0.6604], ["H", "2i", 0.0173, 0.1058, 0.8833], ["H", "2i", 0.1094, 0.4064, 0.4745], ["H", "2i", 0.1475, 0.906, 0.381], ["H", "2i", 0.2216, 0.7079, 0.9989], ["H", "2i", 0.2559, 0.2998, 0.8097], ["H", "2i", 0.243, 0.2015, 0.6449], ["H", "2i", 0.2987, 0.1456, 0.0214], ["H", "2i", 0.2955, 0.6728, 0.4767], ["H", "2i", 0.365, 0.6085, 0.1958], ["H", "2i", 0.3637, 0.9731, 0.5941], ["H", "2i", 0.4352, 0.4622, 0.6106], ["H", "2i", 0.4758, 0.1484, 0.8159], ["O", "2i", 0.0149, 0.4217, 0.7255], ["O", "2i", 0.3121, 0.227, 0.7498], ["O", "2i", 0.4259, 0.9068, 0.1406], ["N", "2i", 0.0492, 0.8576, 0.8528], ["N", "2i", 0.1385, 0.1574, 0.4432], ["N", "2i", 0.1798, 0.588, 0.9408], ["N", "2i", 0.2448, 0.4555, 0.9928]], "relaxed_in": "r²SCAN+rVV10", "starting_structure": "a measured one from the Crystallography Open Database"}, "values": {"band_gap_eV": 2.86, "gap_type": "indirect", "valence_top_at": "near k = (0.26, 0.16, 0.35)", "conduction_bottom_at": "zone-boundary point k = (0.5, −0.5, 0)", "least_direct_gap_eV": 2.91, "least_direct_gap_at": "zone-boundary point k = (0.5, −0.5, 0)", "band_gap_with_spin_orbit_eV": 2.86}, "ground_state": {"method": "r²SCAN+rVV10", "program": "dft", "energy_above_hull_meV_per_atom": 246, "band_gap_eV": 2.07, "magnetic_order": "none"}, "notes_on_the_results": {"notes": ["Spin–orbit coupling doesn't change the gap in r²SCAN on this structure, and so is taken not to change HSE06's.", "The remaining notes are on the crystal's structure and ground state.", "Its volume ends 7% smaller than in the measured structure from which it began. The calculation leaves out thermal and zero-point expansion."]}, "run_times": {"this_property": ["HSE06 single point with band energies (62 atoms, 18 k-points, bands at 8 k-points): 30 s on 32 vCPUs (Intel Xeon).", "r²SCAN single point, 2 runs (62 atoms): 9 s (18 k-points) and 10 s (75 k-points) on 16 vCPUs.", "r²SCAN single point with band energies, 3 runs (62 atoms, 18 k-points): from 8 s (bands at 45 k-points) to 30 s (bands at 86 k-points) on 16 vCPUs, summing to 56 s.", "r²SCAN+SOC single point with band energies (62 atoms, 18 k-points, with a search for the band edges over many further k-points): 34 s on 16 vCPUs (Intel Xeon).", "Together these used 45 vCPU-minutes.", "Of these, the runs added for a study of the band edges with spin–orbit coupling (methods run: r²SCAN, r²SCAN+SOC) used 29 vCPU-minutes.", "A calculation may also rest on runs that weren't added for it."]}}